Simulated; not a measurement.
{"formula": "VAgAu6", "space_group": "P4/mmm", "property": "plasma frequency and Fermi velocity", "method": {"name": "r²SCAN", "program": "The DFT code and BoltzTraP2 26.3.1", "known_error": "In our tests on 28 metals, its plasma frequencies missed the measured ones by 13% in the median and were mostly too high, most of all in the magnets Fe and FeSn, at 1.7 and 2.6 times the measured."}, "notes": ["BoltzTraP2 interpolated the bands from 525 irreducible k-points. The sums over the Fermi surface are at 300 K, without spin–orbit coupling. The plasma frequency is Drude's, unscreened. All electrons are taken to have one mean free path λ, which isn't calculated. Correlations that make electrons heavier are left out.", "These are the figures of the magnetic order that is given, and can change much with that order.", "The remaining notes are on the crystal's structure and ground state.", "r²SCAN can give a metal moments that are too large, or that the real one lacks, and can choose the wrong order."], "structure": {"cell": {"a": 4.099, "c": 8.218}, "sites": [["V", "1a", 0, 0, 0], ["Ag", "1b", 0, 0, 0.5], ["Au", "1c", 0.5, 0.5, 0], ["Au", "1d", 0.5, 0.5, 0.5], ["Au", "4i", 0, 0.5, 0.2446]], "relaxed_in": "r²SCAN", "starting_structure": "a calculated one from the Alexandria database"}, "values": {"plasma_frequency_eV": 2.84, "rms_fermi_velocity_1e5_m_per_s": 2.85, "resistivity_times_mean_free_path_1e-16_ohm_m2": 18.8, "lowest_plasma_frequency_eV": 2.11, "highest_plasma_frequency_eV": 3.14, "resistivity_times_mean_free_path_along_best_axis_1e-16_ohm_m2": 15.2, "resistivity_times_mean_free_path_along_worst_axis_1e-16_ohm_m2": 36.0}, "ground_state": {"method": "r²SCAN", "program": "dft", "energy_above_hull_meV_per_atom": 54, "magnetic_order": "antiferromagnetic"}, "notes_on_the_results": {"notes": ["The plasma frequency is 3.14 eV in the ab plane and 2.11 along c, with a root mean square of 2.84. On their own k-mesh, these sums have 0.66 states per eV and atom at the Fermi level.", "The resistivity times λ is 15.2 × 10⁻¹⁶ Ω m² in the ab plane and 36.0 along c, with a harmonic mean of 18.8."]}, "run_times": {"this_property": ["r²SCAN single point with band energies, 11 runs (16 atoms, 392 k-points, spin-polarised): from 47 s (bands at 87 k-points) to 82 s (bands at 263 k-points) on 16 vCPUs (AMD EPYC), summing to 12 min.", "BoltzTraP2, band interpolation and Boltzmann transport, 4 runs (16 atoms, 18 bands): from 5 s (34 irreducible k-points) to 10 s (525 irreducible k-points) on 4 vCPUs (AMD EPYC), summing to 27 s.", "Together these used 3.2 vCPU-hours."]}}